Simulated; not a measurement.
{"formula": "NaScP2O7", "space_group": "P2_1/c", "property": "relaxed structure and formation energy", "method": {"name": "r²SCAN", "program": "dft", "known_error": "On oxides and halides in our tests, it missed measured formation enthalpies by 0.07 eV per atom and volumes by 1% on average. Its competing phases and elements may have used any of our builds. Put on one zero, their energies agreed within 0.13 meV per atom in nine of ten, but about one magnetic run in fifty ended in another state."}, "notes": ["A learned potential took the relaxation's first steps, and DFT finished it. No distortion of lower symmetry was looked for, except any that an order of spins or orbitals brings, so the crystal may be unstable against one.", "The hull is built from a list of measured and predicted phases of these elements, in the same method. Most of those were relaxed by a learned potential and then loosely by DFT, which in a few left the potential's cell as it was.", "In our tests the cohesive energies of 22 transition metals missed by 0.4 eV per atom on average, and a compound carries its elements' errors in proportion.", "A label such as P1 counts that element's sites, in the structure's order.", "The formation energy is relative to bcc Na, hcp Sc (ferromagnetic in r²SCAN, unlike the real metal; the moments lower that metal by about 40 meV per Sc atom), black P (measured enthalpies usually start from red P or else from white P, which lies higher) and O₂ molecules.", "Our list of phases has no other structure of this formula, so none was compared.", "The gap in r²SCAN is typically 20 to 30% too narrow, by our tests."], "structure": {"cell": {"a": 8.863, "b": 5.292, "c": 13.38, "beta": 115.68}, "sites": [["Na", "4e", 0.0472, 0.23, 0.1912], ["Sc", "4e", 0.239, 0.2382, 0.9723], ["P", "4e", 0.1804, 0.7225, 0.1166], ["P", "4e", 0.3318, 0.7454, 0.3525], ["O", "4e", 0.0244, 0.7239, 0.6342], ["O", "4e", 0.1879, 0.0546, 0.5885], ["O", "4e", 0.2008, 0.5996, 0.5355], ["O", "4e", 0.2258, 0.5399, 0.865], ["O", "4e", 0.2459, 0.0079, 0.8456], ["O", "4e", 0.3354, 0.7178, 0.7341], ["O", "4e", 0.4885, 0.2448, 0.5633]], "relaxed_in": "r²SCAN", "before_relaxation": {"source": "a measured one from the Crystallography Open Database", "space_group": "P2_1/c", "cell": {"a": 8.904, "b": 5.33, "c": 13.476, "beta": 115.74}, "sites": [["Na", "4e", 0.0492, 0.231, 0.1898], ["Sc", "4e", 0.2394, 0.239, 0.9722], ["P", "4e", 0.1815, 0.7237, 0.1168], ["P", "4e", 0.3319, 0.7459, 0.3528], ["O", "4e", 0.0241, 0.7273, 0.6329], ["O", "4e", 0.1908, 0.0507, 0.5878], ["O", "4e", 0.2018, 0.5953, 0.5374], ["O", "4e", 0.2276, 0.5381, 0.8651], ["O", "4e", 0.245, 0.0047, 0.8465], ["O", "4e", 0.3348, 0.7187, 0.7346], ["O", "4e", 0.489, 0.2456, 0.5634]]}}, "values": {"formation_energy_eV_per_atom": -2.84, "energy_above_hull_meV_per_atom": 0, "cohesive_energy_eV_per_atom": 5.73, "band_gap_eV": 5.63, "gap_is_direct": false, "least_direct_gap_eV": 5.64, "density_g_per_cm3": 2.84, "volume_Å3_per_atom": 12.85, "magnetic_order": "none", "dimensions_of_bonding": 3, "is_polar": false, "nearest_neighbours_Å": {"P–O": 1.5, "Sc–O": 2.01, "Na–O": 2.48}, "neighbours": {"Na": "9 O at 2.48 to 2.97 Å [2 more O at 3.35 to 3.42 Å]", "Sc": "6 O at 2.01 to 2.15 Å [ScO₆ octahedron, angles 81 to 98°]", "P1 and P2": "4 O at 1.50 to 1.61 Å", "O1": "1 P at 1.53 Å, 1 Sc at 2.15 Å (P–O–Sc 133°) and 3 Na (1 at 2.50, 1 at 2.68 and 1 at 2.97 Å)", "O2": "1 P at 1.52 Å, 1 Sc at 2.11 Å (P–O–Sc 137°) and 1 Na at 2.50 Å", "O3": "1 P at 1.51 Å, 1 Sc at 2.07 Å (P–O–Sc 158°) and 1 Na at 2.95 Å", "O4 and O5": "1 P at 1.52 to 1.53 Å, 1 Sc at 2.11 to 2.12 Å (P–O–Sc 130 to 141°) and 2 Na at 2.48 to 2.73 Å", "O6": "2 P at 1.61 Å (124° apart)", "O7": "1 P at 1.50 Å and 1 Sc at 2.01 Å (P–O–Sc 169°)"}, "shortest_distances_of_other_pairs_Å": {"Na–P": 3.15, "Na–Na": 3.36, "Na–Sc": 3.39}, "lowest_mixture_of_other_formulas": [{"formula": "ScPO4", "space_group": "I4_1/amd", "share_of_atoms": 0.545, "formation_energy_eV_per_atom": -3.164, "structure_is_from": "the Materials Project"}, {"formula": "NaPO3", "space_group": "P-1", "share_of_atoms": 0.455, "formation_energy_eV_per_atom": -2.407, "structure_is_from": "the Materials Project"}], "energy_above_that_mixture_meV_per_atom": -20}, "measured": ["Measured at an unlisted temperature: a = 8.904 Å, b = 5.330 Å, c = 13.476 Å and β = 115.74° (Cempírek et al., Acta Crystallographica E, 2009; COD 2224479). The relaxed volume is 1.8% smaller. In the measured cell, the relaxed fractional coordinates put every atom within 0.04 Å of its measured place.", "Measured: volume 13.09 Å³/atom (293 K, diffraction)."], "notes_on_the_results": {"notes": ["Through its 9 O, Na shares faces with 2 Na and 2 Sc, edges with 1 Sc and 2 P, and corners with 2 Na, 1 Sc and 5 P. Through its 6 O, Sc shares faces with 2 Na, an edge with 1 Na, and corners with 1 Na and 6 P. Through its 4 O, P1 shares an edge with 1 Na, and corners with 3 Na, 3 Sc and 1 P (P–O–P 124°). Through its 4 O, P2 shares an edge with 1 Na, and corners with 2 Na, 3 Sc and 1 P (P–O–P 124°).", "The relaxed crystal is itself among the listed phases, one from the Materials Project, and the Materials Project or the COD lists a sample in its space group.", "No moments survive from a start with parallel spins.", "The band gap is indirect, from Γ to a point near k = (0, 0.14, 0). At their nearest, the two edges' k-points lie 0.16 Å⁻¹ apart. The least direct gap lies at Γ. Here k is in the reciprocal axes of the conventional cell."]}, "run_times": {"relaxation_and_ground_state": ["The learned potential PET-MAD, first guess at the structure, which DFT may not use (44 atoms): 15 s on 4 vCPUs (AMD EPYC).", "r²SCAN single point, 2 runs (44 atoms): 10 s (18 k-points, spin-polarised) and 18 s (72 k-points) on 16 vCPUs (AMD EPYC).", "r²SCAN relaxation (44 atoms, 18 k-points, 5 steps): 15 s on 16 vCPUs (AMD EPYC).", "r²SCAN single point with band energies, 3 runs (44 atoms, 18 k-points): from 11 s (bands at 16 k-points) to 21 s (bands at 56 k-points) on 16 vCPUs (AMD EPYC), summing to 44 s.", "Together these used 24 vCPU-minutes."]}}